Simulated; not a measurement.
{"formula": "Sc2Mg2AuHgZn2", "space_group": "P-4m2", "property": "Bader charges", "method": {"name": "r²SCAN, with Bader's analysis of the density", "program": "our DFT code", "known_error": "In our tests on over 100 crystals, our DFT code's and VASP's mean charges of an element differed by 0.01 e in the median, and by about 0.3 e at most, in perchlorates, where our DFT code's match a calculation with all the electrons."}, "notes": ["Sites are numbered by element in the order of the structure's list, and are given only where an element's atoms differ by 0.05 e or more.", "A Bader charge is not an oxidation state: in a salt it's usually smaller, and in an alloy it also counts how the atoms share the space.", "Our own script averages the atoms' charges, and gives any maximum of the density on a bond between two like atoms of a non-metal or metalloid to those atoms.", "Electrons between the atoms, as in an electride, count as an atom's unless the density has a maximum there.", "The values leave out spin–orbit coupling."], "structure": {"cell": {"a": 4.711, "c": 6.64}, "sites": [["Sc", "2g", 0, 0.5, 0.2428], ["Mg", "2g", 0, 0.5, 0.7565], ["Au", "1a", 0, 0, 0], ["Hg", "1c", 0.5, 0.5, 0.5], ["Zn", "1b", 0.5, 0.5, 0], ["Zn", "1d", 0, 0, 0.5]], "relaxed_in": "r²SCAN", "starting_structure": "a calculated one from the Open Quantum Materials Database"}, "values": {"mean_charges_e": {"Sc": 1.51, "Mg": 1.57, "Au": -2.26, "Hg": -1.9, "Zn": -1.0}, "charges_of_unlike_sites_e": {"Zn1": -1.03, "Zn2": -0.97}, "mean_basin_volumes_Å3": {"Sc": 11.7, "Mg": 6.1, "Au": 32.6, "Hg": 32.5, "Zn": 23.3}}, "ground_state": {"method": "r²SCAN", "program": "our DFT code", "energy_above_hull_meV_per_atom": 5, "magnetic_order": "none"}, "run_times": {"this_property": ["Our DFT code, r²SCAN single point with Bader charges (8 atoms, 640 k-points): 47 s on 4 vCPUs (Intel Xeon)."]}}